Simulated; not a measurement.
{"formula": "SrAgAsO4", "space_group": "Cmcm", "property": "lattice thermal conductivity", "of": {"temperature_K": 300}, "method": {"name": "harmonic phonons by finite displacements in r²SCAN", "program": "Our DFT code for the forces and phonopy 4.13 for the interpolation, with our own scripts for the force constants and sums", "known_error": "In our tests of r²SCAN, 11 of 136 crystals with a measured structure had an imaginary mode, and in 7 crystals whose lowest mode was at 20i to 73i cm⁻¹, VASP's lay within 9 cm⁻¹ of it."}, "notes": ["Wavevectors q are in the reciprocal axes of the conventional cell. After ≡ comes the shortest equivalent one.", "The remaining notes are on the crystal's structure and ground state.", "r²SCAN puts Cu's and Ag's filled d levels too high, so such a compound's gap is typically 0.8 to 1.5 eV too narrow, and can close."], "values": {"conductivity_W_per_m_K": null}, "structure": {"cell": {"a": 6.1, "b": 9.677, "c": 7.206}, "sites": [["Ag", "4c", 0, 0.3146, 0.25], ["Sr", "4a", 0, 0, 0], ["As", "4c", 0, 0.647, 0.25], ["O", "8f", 0, 0.2521, 0.5593], ["O", "8g", 0.2231, 0.541, 0.25]], "relaxed_in": "r²SCAN", "starting_structure": "a calculated one, made by putting other elements into a structure from the Materials Project or the Crystallography Open Database and relaxing it with the learned potential PET-OMat"}, "ground_state": {"method": "r²SCAN", "program": "our DFT code", "energy_above_hull_meV_per_atom": 37, "magnetic_order": "none"}, "notes_on_the_results": {"notes": ["No conductivity was calculated, since the Boltzmann equation needs every phonon to be real.", "There are imaginary modes at 2 of the 6 wavevectors that were calculated. The lowest calculated mode is 25i cm⁻¹ at the zone-boundary point q = (1, 0, 0) ≡ (0, 1, 0). It has 60% of its kinetic energy on Ag, 19% on O and 15% on Sr. So the crystal would distort at 0 K, unless zero-point motion prevents it. Heat can make such a structure stable, which harmonic phonons can't show."]}, "run_times": {"this_property": ["Our DFT code, r²SCAN single point (14 atoms, 128 k-points): 17 s on 4 vCPUs (AMD EPYC).", "Our DFT code, r²SCAN single point, 63 runs: from 9 s (14 atoms, 128 k-points) to 26 s (28 atoms, 64 k-points) on 16 vCPUs (AMD EPYC), summing to 19 min.", "Our DFT code, r²SCAN DFPT permittivity and Born charges with their ground state (14 atoms, 72 k-points, further k-points of its own for the field's response): 13 s on 16 vCPUs (AMD EPYC).", "phonopy, phonon spectrum and thermal properties from given force constants (14 atoms): 4 s on 4 vCPUs (AMD EPYC).", "phonopy, phonon density of states from given force constants (14 atoms): 3 s on 4 vCPUs (AMD EPYC).", "Together these used 5.3 vCPU-hours."]}}